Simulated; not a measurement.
{"series": "addition to dangling bonds, as the face changes (reaction: SiHCl(g) → SiHCl*; crystal: 4H-SiC; cover of the other sites: H)", "what_changes": "the face", "about": "These values are gathered from the members' own records, and the series may have further members that aren't given here. A pair of members is compared in the methods that have both. The methods disagree on it if two put it in opposite orders, each by more than any stated margin, and it's otherwise too close to tell if one is within that margin. Signs are counted likewise. A percentage is null where the mean size is within the margin. Agreement between methods doesn't show that they're right.", "quantities": [{"quantity": "the barrier from the lowest earlier minimum on the surface to the saddle, in eV", "methods_and_checks": ["Plane-wave PAW DFT on slabs in the DFT code, with no zero-point terms. A learned potential proposed the structures, r²SCAN+rVV10 converged them, and any other method is a single point on those. This sort of step missed our check against measurements. Against the measured activation energy of acetylene's sticking on Si(001), with zero-point terms added and the lowest of our mechanisms, r²SCAN+rVV10 was 0.50 eV too low (311% of its size). On the same structures the error was 0.48 eV (302%) in HSE06-D3(BJ), 0.41 eV (255%) in rev-vdW-DF2, 0.01 eV (6%) in RPBE. An apparent activation energy of sticking is only a rough measure of the saddle's energy from the gas. RPBE has no dispersion term, so can put a state that dispersion binds, as it does a large adsorbed molecule, far too high. The methods' agreement is therefore also counted without it."], "members": [{"member": "(000-1) with bilayer steps, at two neighbouring atoms of a step's edge (bare Si and bare Si)", "note": "No saddle was found, and the barrier is unknown."}, {"member": "(000-1), at two neighbouring top atoms (bare C and bare C)", "note": "Its own record lists a doubt. Its barrier counts from a state that already has one of the new bonds, so its saddle is only the later part's. Its saddle is very loose, or another motion's.", "r²SCAN+rVV10": 0.04, "HSE06-D3(BJ)": 0.04, "rev-vdW-DF2": 0.07, "RPBE": 0.05, "ωB97M-V": 0.04}, {"member": "(0001) with bilayer steps, at two neighbouring atoms of a step's edge (bare C and bare C)", "note": "Its own record lists a doubt. Its barrier counts from a state that already has one of the new bonds, so its saddle is only the later part's.", "r²SCAN+rVV10": 0.07, "HSE06-D3(BJ)": 0.04, "rev-vdW-DF2": 0.04, "RPBE": 0.03, "ωB97M-V": 0.09}, {"member": "(0001), at two neighbouring top atoms (bare Si and bare Si)", "note": "A path with no barrier was found."}, {"member": "(11-20), at two bonded surface atoms (bare Si and bare C)", "note": "A path with no barrier was found."}], "agreement": {"margin": 0.03, "all methods but RPBE": {"on_each_member's_sign": {"agree": 2, "disagree": 0}, "on_each_pair's_order": {"agree": 0, "disagree": 0, "too_close_to_tell": 1}}, "all methods": {"on_each_member's_sign": {"agree": 1, "disagree": 0, "too_close_to_tell": 1}, "on_each_pair's_order": {"agree": 0, "disagree": 0, "too_close_to_tell": 1}}, "HSE06-D3(BJ) against r²SCAN+rVV10": {"on_each_member's_sign": {"agree": 2, "disagree": 0}, "on_each_pair's_order": {"agree": 0, "disagree": 0, "too_close_to_tell": 1}, "mean_difference": -0.015, "mean_absolute_difference_as_percent_of_the_mean_size": 27.3, "mean_absolute_difference_in_changes_between_members_as_percent_of_their_mean_size": 100.0}, "rev-vdW-DF2 against r²SCAN+rVV10": {"on_each_member's_sign": {"agree": 2, "disagree": 0}, "on_each_pair's_order": {"agree": 0, "disagree": 0, "too_close_to_tell": 1}, "mean_difference": 0.0, "mean_absolute_difference_as_percent_of_the_mean_size": 54.5, "mean_absolute_difference_in_changes_between_members_as_percent_of_their_mean_size": 200.0}, "ωB97M-V against r²SCAN+rVV10": {"on_each_member's_sign": {"agree": 2, "disagree": 0}, "on_each_pair's_order": {"agree": 0, "disagree": 0, "too_close_to_tell": 1}, "mean_difference": 0.01, "mean_absolute_difference_as_percent_of_the_mean_size": 18.2, "mean_absolute_difference_in_changes_between_members_as_percent_of_their_mean_size": 66.7}, "RPBE against r²SCAN+rVV10": {"on_each_member's_sign": {"agree": 1, "disagree": 0, "too_close_to_tell": 1}, "on_each_pair's_order": {"agree": 0, "disagree": 0, "too_close_to_tell": 1}, "mean_difference": -0.015, "mean_absolute_difference_as_percent_of_the_mean_size": 45.5, "mean_absolute_difference_in_changes_between_members_as_percent_of_their_mean_size": 166.7}}}, {"quantity": "the largest rise on the whole way from the reactants to the products, any desorption included, in eV", "methods_and_checks": ["Plane-wave PAW DFT on slabs in the DFT code, with no zero-point terms. A learned potential proposed the structures, r²SCAN+rVV10 converged them, and any other method is a single point on those. This sort of step missed our check against measurements. Against the measured activation energy of acetylene's sticking on Si(001), with zero-point terms added and the lowest of our mechanisms, r²SCAN+rVV10 was 0.50 eV too low (311% of its size). On the same structures the error was 0.48 eV (302%) in HSE06-D3(BJ), 0.41 eV (255%) in rev-vdW-DF2, 0.01 eV (6%) in RPBE. An apparent activation energy of sticking is only a rough measure of the saddle's energy from the gas. RPBE has no dispersion term, so can put a state that dispersion binds, as it does a large adsorbed molecule, far too high. The methods' agreement is therefore also counted without it."], "members": [{"member": "(000-1) with bilayer steps, at two neighbouring atoms of a step's edge (bare Si and bare Si)", "note": "No saddle was found, and the barrier is unknown."}, {"member": "(000-1), at two neighbouring top atoms (bare C and bare C)", "note": "Its own record lists a doubt. Its barrier counts from a state that already has one of the new bonds, so its saddle is only the later part's. Its saddle is very loose, or another motion's.", "r²SCAN+rVV10": 0.04, "HSE06-D3(BJ)": 0.04, "rev-vdW-DF2": 0.07, "RPBE": 0.05, "ωB97M-V": 0.04}, {"member": "(0001) with bilayer steps, at two neighbouring atoms of a step's edge (bare C and bare C)", "note": "Its own record lists a doubt. Its barrier counts from a state that already has one of the new bonds, so its saddle is only the later part's.", "r²SCAN+rVV10": 0.07, "HSE06-D3(BJ)": 0.04, "rev-vdW-DF2": 0.04, "RPBE": 0.03, "ωB97M-V": 0.09}, {"member": "(0001), at two neighbouring top atoms (bare Si and bare Si)", "note": "No saddle was found. Its own record lists a doubt.", "r²SCAN+rVV10": 0.0}, {"member": "(11-20), at two bonded surface atoms (bare Si and bare C)", "note": "No saddle was found.", "r²SCAN+rVV10": 0.0}], "agreement": {"margin": 0.03, "all methods but RPBE": {"on_each_member's_sign": {"agree": 2, "disagree": 0}, "on_each_pair's_order": {"agree": 0, "disagree": 0, "too_close_to_tell": 1}}, "all methods": {"on_each_member's_sign": {"agree": 1, "disagree": 0, "too_close_to_tell": 1}, "on_each_pair's_order": {"agree": 0, "disagree": 0, "too_close_to_tell": 1}}, "HSE06-D3(BJ) against r²SCAN+rVV10": {"on_each_member's_sign": {"agree": 2, "disagree": 0}, "on_each_pair's_order": {"agree": 0, "disagree": 0, "too_close_to_tell": 1}, "mean_difference": -0.015, "mean_absolute_difference_as_percent_of_the_mean_size": 27.3, "mean_absolute_difference_in_changes_between_members_as_percent_of_their_mean_size": 100.0}, "rev-vdW-DF2 against r²SCAN+rVV10": {"on_each_member's_sign": {"agree": 2, "disagree": 0}, "on_each_pair's_order": {"agree": 0, "disagree": 0, "too_close_to_tell": 1}, "mean_difference": 0.0, "mean_absolute_difference_as_percent_of_the_mean_size": 54.5, "mean_absolute_difference_in_changes_between_members_as_percent_of_their_mean_size": 200.0}, "ωB97M-V against r²SCAN+rVV10": {"on_each_member's_sign": {"agree": 2, "disagree": 0}, "on_each_pair's_order": {"agree": 0, "disagree": 0, "too_close_to_tell": 1}, "mean_difference": 0.01, "mean_absolute_difference_as_percent_of_the_mean_size": 18.2, "mean_absolute_difference_in_changes_between_members_as_percent_of_their_mean_size": 66.7}, "RPBE against r²SCAN+rVV10": {"on_each_member's_sign": {"agree": 1, "disagree": 0, "too_close_to_tell": 1}, "on_each_pair's_order": {"agree": 0, "disagree": 0, "too_close_to_tell": 1}, "mean_difference": -0.015, "mean_absolute_difference_as_percent_of_the_mean_size": 45.5, "mean_absolute_difference_in_changes_between_members_as_percent_of_their_mean_size": 166.7}}}, {"quantity": "the saddle's energy from the gas, in eV", "methods_and_checks": ["Plane-wave PAW DFT on slabs in the DFT code, with no zero-point terms. A learned potential proposed the structures, r²SCAN+rVV10 converged them, and any other method is a single point on those. This sort of step missed our check against measurements. Against the measured activation energy of acetylene's sticking on Si(001), with zero-point terms added and the lowest of our mechanisms, r²SCAN+rVV10 was 0.50 eV too low (311% of its size). On the same structures the error was 0.48 eV (302%) in HSE06-D3(BJ), 0.41 eV (255%) in rev-vdW-DF2, 0.01 eV (6%) in RPBE. An apparent activation energy of sticking is only a rough measure of the saddle's energy from the gas. RPBE has no dispersion term, so can put a state that dispersion binds, as it does a large adsorbed molecule, far too high. The methods' agreement is therefore also counted without it."], "members": [{"member": "(000-1) with bilayer steps, at two neighbouring atoms of a step's edge (bare Si and bare Si)", "note": "No saddle was found, and the barrier is unknown."}, {"member": "(000-1), at two neighbouring top atoms (bare C and bare C)", "note": "Its own record lists a doubt. Its barrier counts from a state that already has one of the new bonds, so its saddle is only the later part's. Its saddle is very loose, or another motion's.", "r²SCAN+rVV10": -3.16, "HSE06-D3(BJ)": -3.32, "rev-vdW-DF2": -2.89, "RPBE": -2.24, "ωB97M-V": -3.0}, {"member": "(0001) with bilayer steps, at two neighbouring atoms of a step's edge (bare C and bare C)", "note": "Its own record lists a doubt. Its barrier counts from a state that already has one of the new bonds, so its saddle is only the later part's.", "r²SCAN+rVV10": -3.25, "HSE06-D3(BJ)": -3.58, "rev-vdW-DF2": -3.22, "RPBE": -2.46, "ωB97M-V": -3.33}, {"member": "(0001), at two neighbouring top atoms (bare Si and bare Si)", "note": "A path with no barrier was found."}, {"member": "(11-20), at two bonded surface atoms (bare Si and bare C)", "note": "A path with no barrier was found."}], "agreement": {"margin": 0.03, "all methods but RPBE": {"on_each_member's_sign": {"agree": 2, "disagree": 0}, "on_each_pair's_order": {"agree": 1, "disagree": 0}}, "all methods": {"on_each_member's_sign": {"agree": 2, "disagree": 0}, "on_each_pair's_order": {"agree": 1, "disagree": 0}}, "HSE06-D3(BJ) against r²SCAN+rVV10": {"on_each_member's_sign": {"agree": 2, "disagree": 0}, "on_each_pair's_order": {"agree": 1, "disagree": 0}, "mean_difference": -0.245, "mean_absolute_difference_as_percent_of_the_mean_size": 7.6, "mean_absolute_difference_in_changes_between_members_as_percent_of_their_mean_size": 188.9}, "rev-vdW-DF2 against r²SCAN+rVV10": {"on_each_member's_sign": {"agree": 2, "disagree": 0}, "on_each_pair's_order": {"agree": 1, "disagree": 0}, "mean_difference": 0.15, "mean_absolute_difference_as_percent_of_the_mean_size": 4.7, "mean_absolute_difference_in_changes_between_members_as_percent_of_their_mean_size": 266.7}, "ωB97M-V against r²SCAN+rVV10": {"on_each_member's_sign": {"agree": 2, "disagree": 0}, "on_each_pair's_order": {"agree": 1, "disagree": 0}, "mean_difference": 0.04, "mean_absolute_difference_as_percent_of_the_mean_size": 3.7, "mean_absolute_difference_in_changes_between_members_as_percent_of_their_mean_size": 266.7}, "RPBE against r²SCAN+rVV10": {"on_each_member's_sign": {"agree": 2, "disagree": 0}, "on_each_pair's_order": {"agree": 1, "disagree": 0}, "mean_difference": 0.855, "mean_absolute_difference_as_percent_of_the_mean_size": 26.7, "mean_absolute_difference_in_changes_between_members_as_percent_of_their_mean_size": 144.4}}}, {"quantity": "the reaction energy, in eV", "methods_and_checks": ["Plane-wave PAW DFT on slabs in the DFT code, with no zero-point terms. A learned potential proposed the structures, r²SCAN+rVV10 converged them, and any other method is a single point on those. This sort of step missed our check against measurements. Against the measured activation energy of acetylene's sticking on Si(001), with zero-point terms added and the lowest of our mechanisms, r²SCAN+rVV10 was 0.50 eV too low (311% of its size). On the same structures the error was 0.48 eV (302%) in HSE06-D3(BJ), 0.41 eV (255%) in rev-vdW-DF2, 0.01 eV (6%) in RPBE. An apparent activation energy of sticking is only a rough measure of the saddle's energy from the gas. RPBE has no dispersion term, so can put a state that dispersion binds, as it does a large adsorbed molecule, far too high. The methods' agreement is therefore also counted without it."], "members": [{"member": "(000-1), at two neighbouring top atoms (bare C and bare C)", "note": "Its own record lists a doubt. Its barrier counts from a state that already has one of the new bonds, so its saddle is only the later part's.", "r²SCAN+rVV10": -4.81, "HSE06-D3(BJ)": -5.16, "rev-vdW-DF2": -4.67, "RPBE": -4.01, "ωB97M-V": -5.06}, {"member": "(0001) with bilayer steps, at two neighbouring atoms of a step's edge (bare C and bare C)", "note": "Its own record lists a doubt. Its barrier counts from a state that already has one of the new bonds, so its saddle is only the later part's.", "r²SCAN+rVV10": -3.52, "HSE06-D3(BJ)": -3.89, "rev-vdW-DF2": -3.5, "RPBE": -2.82, "ωB97M-V": -3.7}, {"member": "(0001), at two neighbouring top atoms (bare Si and bare Si)", "note": "Its own record lists a doubt.", "r²SCAN+rVV10": -3.82, "HSE06-D3(BJ)": -4.16, "rev-vdW-DF2": -3.67, "RPBE": -3.1, "ωB97M-V": -3.91}, {"member": "(11-20), at two bonded surface atoms (bare Si and bare C)", "r²SCAN+rVV10": -2.98, "HSE06-D3(BJ)": -3.13, "rev-vdW-DF2": -2.63, "RPBE": -2.02, "ωB97M-V": -2.74}], "agreement": {"margin": 0.03, "all methods but RPBE": {"on_each_member's_sign": {"agree": 4, "disagree": 0}, "on_each_pair's_order": {"agree": 6, "disagree": 0}}, "all methods": {"on_each_member's_sign": {"agree": 4, "disagree": 0}, "on_each_pair's_order": {"agree": 6, "disagree": 0}}, "HSE06-D3(BJ) against r²SCAN+rVV10": {"on_each_member's_sign": {"agree": 4, "disagree": 0}, "on_each_pair's_order": {"agree": 6, "disagree": 0}, "mean_difference": -0.303, "mean_absolute_difference_as_percent_of_the_mean_size": 8.0, "mean_absolute_difference_in_changes_between_members_as_percent_of_their_mean_size": 11.6}, "rev-vdW-DF2 against r²SCAN+rVV10": {"on_each_member's_sign": {"agree": 4, "disagree": 0}, "on_each_pair's_order": {"agree": 6, "disagree": 0}, "mean_difference": 0.165, "mean_absolute_difference_as_percent_of_the_mean_size": 4.4, "mean_absolute_difference_in_changes_between_members_as_percent_of_their_mean_size": 17.3}, "ωB97M-V against r²SCAN+rVV10": {"on_each_member's_sign": {"agree": 4, "disagree": 0}, "on_each_pair's_order": {"agree": 6, "disagree": 0}, "mean_difference": -0.07, "mean_absolute_difference_as_percent_of_the_mean_size": 5.0, "mean_absolute_difference_in_changes_between_members_as_percent_of_their_mean_size": 26.9}, "RPBE against r²SCAN+rVV10": {"on_each_member's_sign": {"agree": 4, "disagree": 0}, "on_each_pair's_order": {"agree": 6, "disagree": 0}, "mean_difference": 0.795, "mean_absolute_difference_as_percent_of_the_mean_size": 21.0, "mean_absolute_difference_in_changes_between_members_as_percent_of_their_mean_size": 14.9}}}]}